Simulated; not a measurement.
{"series": "H2* + F* → HF* + H* on Rh(111)", "what_changes": "the layer that covers the face", "about": "These values are gathered from the members' own records, and the series may have further members that aren't given here. A pair of members is compared in the methods that have both. The methods disagree on it if two put it in opposite orders, each by more than any stated margin, and it's otherwise too close to tell if one is within that margin. Signs are counted likewise. A percentage is null where the mean size is within the margin. Agreement between methods doesn't show that they're right.", "quantities": [{"quantity": "the top above the reactants, in eV", "methods_and_checks": ["Plane-wave PAW DFT. rev-vdW-DF2 made the structures and vibrations, from starts that learned potentials proposed, and r²SCAN+rVV10, optB88-vdW and RPBE are single points on those structures. optB88-vdW is close kin to rev-vdW-DF2, so their agreement shows little. RPBE has no dispersion, so it binds large fragments too weakly, to the slab and to each other. A star marks what is adsorbed. Energies are electronic, with no zero-point energy unless they say so. PET-MAD ran with D3 dispersion. A covered cell keeps its whole layer, and no barrier to getting through that is counted. Against 15 barriers of small molecules on Ru, Rh, Ir and NiAl, derived from measurements (three are those of functionals that match molecular beams, one of them RPBE), the mean absolute error was 0.41 eV (46% of the mean size) in rev-vdW-DF2, 0.50 (55%) in r²SCAN+rVV10, 0.35 (39%) in optB88-vdW and 0.16 (18%) in RPBE. On average rev-vdW-DF2 put the 7 from the gas 0.56 eV (77%) too low, the 5 splittings on the surface 0.29 eV (31%) too low and the 3 recombinations 0.28 eV (22%) too high. In rev-vdW-DF2, 29 differences between them of over 0.2 eV (0.87 on average) were 58% off, and 86% had the right sign. So rev-vdW-DF2 missed our pass mark (0.2 eV and 25%, with differences under 50% off and 85% right in sign). RPBE met it. Trends between faces are barely tested. No measured case had a halogen, a precursor or a large ligand, or was on Mo or a silicide. That check is of clean faces. Among spectators only two values were checked, water's binding among O on Ru and CO's barrier to burning among O on Rh (with 0.44 of a layer, against the measured 0.5), and the mean absolute error was 0.18 eV (20% of the mean size) in rev-vdW-DF2, 0.33 (37%) in r²SCAN+rVV10, 0.18 (21%) in optB88-vdW and 0.27 (30%) in RPBE. These are too few for a pass."], "members": [{"member": "none", "rev-vdW-DF2": 0.19, "r²SCAN+rVV10": 0.32, "optB88-vdW": 0.19, "RPBE": 0.12}, {"member": "F*, 12 in the cell, or 11.9 a nm²", "note": "Its own record lists doubts.", "rev-vdW-DF2": 0.24, "r²SCAN+rVV10": 0.27, "optB88-vdW": 0.23, "RPBE": 0.13}], "agreement": {"margin": 0.05, "all methods but RPBE": {"on_each_member's_sign": {"agree": 2, "disagree": 0}, "on_each_pair's_order": {"agree": 0, "disagree": 0, "too_close_to_tell": 1}}, "all methods": {"on_each_member's_sign": {"agree": 2, "disagree": 0}, "on_each_pair's_order": {"agree": 0, "disagree": 0, "too_close_to_tell": 1}}, "r²SCAN+rVV10 against rev-vdW-DF2": {"on_each_member's_sign": {"agree": 2, "disagree": 0}, "on_each_pair's_order": {"agree": 0, "disagree": 0, "too_close_to_tell": 1}, "mean_difference": 0.08, "mean_absolute_difference_as_percent_of_the_mean_size": 37.2, "mean_absolute_difference_in_changes_between_members_as_percent_of_their_mean_size": null}, "optB88-vdW against rev-vdW-DF2": {"on_each_member's_sign": {"agree": 2, "disagree": 0}, "on_each_pair's_order": {"agree": 0, "disagree": 0, "too_close_to_tell": 1}, "mean_difference": -0.005, "mean_absolute_difference_as_percent_of_the_mean_size": 2.3, "mean_absolute_difference_in_changes_between_members_as_percent_of_their_mean_size": null}, "RPBE against rev-vdW-DF2": {"on_each_member's_sign": {"agree": 2, "disagree": 0}, "on_each_pair's_order": {"agree": 0, "disagree": 0, "too_close_to_tell": 1}, "mean_difference": -0.09, "mean_absolute_difference_as_percent_of_the_mean_size": 41.9, "mean_absolute_difference_in_changes_between_members_as_percent_of_their_mean_size": null}}}]}